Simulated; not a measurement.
{"formula": "CuUI6", "space_group": "C2", "property": "effective masses", "method": {"name": "r²SCAN+rVV10 without spin–orbit coupling or phonons, as the bare bands' conductivity masses, averaged over each edge's carriers at 300 K", "program": "The DFT code and BoltzTraP2 26.3.1"}, "notes": ["A carrier's mass is the harmonic mean over directions.", "The distance to the next band is the least at one k-point, among the states within 0.1 eV of the edge.", "The moments are held in their order, which a real crystal may have lost at 300 K. Another order, even of nearly the same energy, can halve or double a heavy mass.", "Values are capped at 50 mₑ. A heavier mass is only rough, and the interpolation's noise can make it far too light.", "In reality an actinide's 5f bands are much changed by spin–orbit coupling and by correlation, which are left out, so the figures for any edge that is made of them are only a rough guide.", "The remaining notes are on the crystal's structure and ground state.", "A partly filled 5f shell has several states in r²SCAN, and a calculation can end in one that is up to 0.1 eV per atom above the lowest, with another gap and another ranking of the magnetic orders.", "The ground state's moments on uranium are the spins alone, without the orbital moments that spin–orbit coupling brings. The real moments on uranium, and their order, may be quite different, or they may vanish.", "r²SCAN puts the filled 5f levels of uranium too high and the empty ones too low, so the real gap may be much wider than r²SCAN's, as it was by 1.5 to 2 eV in our tests of three dioxides.", "r²SCAN+rVV10 can choose the wrong magnetic order, or give one to a crystal that really has none."], "caution": "Some of these results are doubtful; see the notes after them.", "values": {"electron_mass_mₑ": 9.4, "electron_masses_by_direction_mₑ": {"at 3° from c": 4.8, "at 3° from the normal to the bc plane": 10, "along b": "over 50"}, "electron_density_of_states_mass_mₑ": 10, "effective_density_of_conduction_states_at_300_K_per_cm3": 8e+20, "distance_to_the_next_conduction_band_of_its_spin_eV": 0.0, "hole_mass_mₑ": 6.3, "hole_masses_by_direction_mₑ": {"at 12° from the normal to the ab plane": 3.6, "along b": 7.6, "at 12° from a": 15}, "hole_density_of_states_mass_mₑ": 4.2, "effective_density_of_valence_states_at_300_K_per_cm3": 2.2e+20, "distance_to_the_next_valence_band_of_its_spin_eV": 0.06}, "structure": {"cell": {"a": 7.166, "b": 12.93, "c": 6.827, "beta": 99.39}, "sites": [["Cu", "2a", 0, 0, 0], ["U", "2b", 0, 0.0817, 0.5], ["I", "4c", 0.1972, 0.9142, 0.7557], ["I", "4c", 0.2084, 0.2417, 0.7376], ["I", "4c", 0.2117, 0.5824, 0.759]], "relaxed_in": "r²SCAN+rVV10", "starting_structure": "a calculated one, made by putting other elements into a structure from the Materials Project or the Crystallography Open Database and relaxing it with the learned potential PET-OMat"}, "ground_state": {"method": "r²SCAN+rVV10", "program": "dft", "energy_above_hull_meV_per_atom": 0, "magnetic_order": "antiferromagnetic"}, "notes_on_the_results": {"notes": ["Electrons: 4.84 mₑ at 3° from c, 10.2 at 3° from the normal to the bc plane and 70 along b, with a harmonic mean of 9.40. Their density-of-states mass, with all bands and valleys, is 10.1 mₑ. At the edge's own wavevector, the next band of its spin lies 0.08 eV higher. Among the states within 0.1 eV of the edge, that vertical distance falls to zero.", "HSE06 puts a band edge in another valley, so the masses may differ from these.", "The gap of these bands, 0.68 eV, is well under HSE06's, 1.38, so their edges may be other states than the real ones, or have other shapes.", "The magnetic cell is twice as large as the crystal's primitive cell. That folds the bands, so the next band can be the same one, brought from another wavevector.", "The remaining notes are on the crystal's structure and ground state.", "The ground state's band edges weren't searched for again with spin–orbit coupling, so its gap with that may be too wide."], "on_the_method": {"known_error": "We have no test on magnets or on bands as narrow as its electrons' and holes', whose masses depend strongly on the functional, and whose real carriers often hop as small polarons."}}, "run_times": {"this_property": ["r²SCAN+rVV10 single point with band energies, 5 runs (16 atoms, 64 k-points, spin-polarised): from 47 s (bands at 33 k-points) to 7.9 min (bands at 320 k-points) on 16 vCPUs, summing to 19 min.", "BoltzTraP2, band interpolation and Boltzmann transport (16 atoms, 16 bands, 257 irreducible k-points): 5 s on 4 vCPUs (Intel Xeon).", "Together these used 5.1 vCPU-hours."]}}